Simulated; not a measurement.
{"formula": "Y3IrPtAl2Sn2", "space_group": "Amm2", "property": "Bader charges", "method": {"name": "r²SCAN, with Bader's analysis of the density", "program": "our DFT code", "known_error": "In our tests on over 100 crystals, our DFT code's and VASP's mean charges of an element differed by 0.01 e in the median, and by about 0.3 e at most, in perchlorates, where our DFT code's match a calculation with all the electrons."}, "notes": ["A Bader charge is not an oxidation state: in a salt it's usually smaller, and in an alloy it also counts how the atoms share the space.", "Our own script averages the atoms' charges, and gives any maximum of the density on a bond between two like atoms of a non-metal or metalloid to those atoms.", "Electrons between the atoms, as in an electride, count as an atom's unless the density has a maximum there.", "The values leave out spin–orbit coupling."], "values": {"mean_charges_e": {"Y": 1.65, "Ir": -3.07, "Pt": -1.59, "Al": 1.43, "Sn": -1.58}, "mean_basin_volumes_Å3": {"Y": 15.9, "Ir": 32.8, "Pt": 26.9, "Al": 10.5, "Sn": 33.1}}, "structure": {"cell": {"a": 4.399, "b": 12.196, "c": 7.259}, "sites": [["Y", "2a", 0, 0, 0], ["Y", "4d", 0, 0.1875, 0.3911], ["Ir", "2a", 0, 0, 0.6308], ["Pt", "2b", 0.5, 0, 0.3531], ["Al", "4e", 0.5, 0.1076, 0.6848], ["Sn", "4e", 0.5, 0.1683, 0.0897]], "relaxed_in": "r²SCAN", "starting_structure": "a calculated one from the Open Quantum Materials Database"}, "ground_state": {"method": "r²SCAN", "program": "our DFT code", "energy_above_hull_meV_per_atom": 99, "magnetic_order": "none"}, "run_times": {"this_property": ["Our DFT code, r²SCAN single point with Bader charges (9 atoms, 448 k-points): 42 s on 4 vCPUs (AMD EPYC)."]}}